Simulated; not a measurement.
{"formula": "AgSb2TeSe3", "space_group": "R-3m", "property": "phonon spectrum", "method": {"name": "harmonic phonons by finite displacements in r²SCAN+rVV10", "program": "The DFT code for the forces and phonopy 4.13 for the interpolation, with our own scripts for the force constants and sums", "known_error": "In our tests on crystals that r²SCAN makes metals without moments, the entropy at 298 K was typically 2% from the measured one and at worst 13% too low (13 crystals), the highest optical frequency at Γ, without any longitudinal shift, typically 4% and at worst 14% (14), and the zone's boundary wasn't tested."}, "notes": ["The force constants are from frozen waves at 4 distinct wavevectors, on a superlattice that is at least 16 Å across. The softest waves were calculated again with more k-points.", "The electrons are smeared by 0.15 eV, which weakens any anomaly that comes from the Fermi surface.", "The sums over the modes are given whether or not the crystal survives to each temperature, and leave out anharmonicity, thermal expansion and the electrons' part.", "The k-points can move a metal's low modes far: in our tests a denser mesh raised one by half in one metal, and made a large imaginary one real in another.", "An instability that the Fermi surface causes between the calculated wavevectors could be missed, as could a weak one to a uniform strain.", "The Debye temperature is that of a Debye spectrum with the same mean frequency, and can lie far from the usual one, which rests on the sound waves.", "Wavevectors q are in the reciprocal axes of the conventional cell.", "The values leave out spin–orbit coupling."], "caution": "Some of these results are doubtful; see the notes after them.", "values": {"has_imaginary_modes": null, "highest_frequency_cm-1": 207, "optical_frequencies_at_gamma_cm-1": [31, 31, 35, 36, 46, 46, 51, 51, 56, 60, 60, 73, 73, 83, 83, 90, 90, 91, 91, 102, 112, 112, 117, 117, 120, 121, 132, 132, 137, 140, 140, 144, 171, 190, 192, 192, 197, 207, 207], "frequencies_at_zone_boundary_cm-1": {"q = (1/2, 0, 1/2)": [6, 17, 26, 26, 32, 32, 42, 49, 52, 52, 57, 59, 64, 66, 72, 74, 86, 88, 92, 93, 97, 108, 109, 111, 112, 113, 121, 123, 123, 127, 133, 136, 138, 144, 148, 155, 180, 187, 190, 193, 199, 207], "q = (0, 0, 3/2)": [17, 17, 26, 26, 33, 39, 41, 41, 48, 48, 51, 72, 81, 81, 84, 88, 89, 89, 89, 89, 101, 101, 102, 102, 103, 116, 116, 117, 117, 123, 130, 144, 147, 147, 155, 172, 185, 190, 190, 195, 195, 204], "q = (0, 1/2, 1)": [24, 24, 28, 30, 45, 45, 45, 47, 51, 52, 60, 61, 68, 69, 77, 80, 83, 87, 91, 92, 99, 102, 106, 106, 110, 118, 118, 118, 128, 128, 130, 135, 138, 146, 151, 159, 181, 190, 190, 192, 196, 196]}, "dispersion_cm-1": {"(ζ, 0, 0)": {"ζ = 0": [0, 0, 0, 31, 31, 35, 36, 46, 46, 51, 51, 56, 60, 60, 73, 73, 83, 83, 90, 90, 91, 91, 102, 112, 112, 117, 117, 120, 121, 132, 132, 137, 140, 140, 144, 171, 190, 192, 192, 197, 207, 207], "ζ = 3/4*": [16, 19, 22, 31, 37, 38, 45, 46, 49, 50, 57, 63, 69, 74, 79, 79, 80, 89, 90, 94, 101, 104, 107, 108, 110, 112, 114, 120, 122, 124, 127, 140, 143, 145, 154, 166, 187, 188, 190, 194, 196, 201], "ζ = 3/2": [24, 24, 28, 30, 45, 45, 45, 47, 51, 52, 60, 61, 68, 69, 77, 80, 83, 87, 91, 92, 99, 102, 106, 106, 110, 118, 118, 118, 128, 128, 130, 135, 138, 146, 151, 159, 181, 190, 190, 192, 196, 196]}, "(ζ, ζ, 0)": {"ζ = 0": [0, 0, 0, 31, 31, 35, 36, 46, 46, 51, 51, 56, 60, 60, 73, 73, 83, 83, 90, 90, 91, 91, 102, 112, 112, 117, 117, 120, 121, 132, 132, 137, 140, 140, 144, 171, 190, 192, 192, 197, 207, 207], "ζ = 1/3*": [14, 21, 30, 37, 38, 40, 47, 49, 50, 51, 58, 61, 64, 68, 73, 77, 84, 86, 90, 95, 98, 101, 109, 109, 117, 117, 120, 120, 124, 128, 131, 131, 144, 147, 148, 149, 180, 189, 190, 193, 197, 199], "ζ = 1/2": [24, 24, 28, 30, 45, 45, 45, 47, 51, 52, 60, 61, 68, 69, 77, 80, 83, 87, 91, 92, 99, 102, 106, 106, 110, 118, 118, 118, 128, 128, 130, 135, 138, 146, 151, 159, 181, 190, 190, 192, 196, 196]}, "(0, 0, ζ)": {"ζ = 0": [0, 0, 0, 31, 31, 35, 36, 46, 46, 51, 51, 56, 60, 60, 73, 73, 83, 83, 90, 90, 91, 91, 102, 112, 112, 117, 117, 120, 121, 132, 132, 137, 140, 140, 144, 171, 190, 192, 192, 197, 207, 207], "ζ = 3/4*": [4, 4, 30, 30, 32, 35, 44, 44, 47, 51, 51, 54, 71, 71, 82, 82, 85, 85, 87, 93, 93, 101, 103, 110, 110, 115, 117, 117, 122, 122, 122, 141, 146, 146, 156, 167, 189, 191, 191, 201, 201, 201], "ζ = 3/2": [17, 17, 26, 26, 33, 39, 41, 41, 48, 48, 51, 72, 81, 81, 84, 88, 89, 89, 89, 89, 101, 101, 102, 102, 103, 116, 116, 117, 117, 123, 130, 144, 147, 147, 155, 172, 185, 190, 190, 195, 195, 204]}}, "density_of_states": {"bin_width_cm-1": 20, "percent_of_modes": [3, 10, 14, 11, 12, 16, 11, 8, 2, 12, 2]}, "mean_frequency_cm-1": 102, "mean_frequency_by_element_cm-1": {"Ag": 85, "Sb": 94, "Te": 85, "Se": 118}, "debye_temperature_of_the_mean_frequency_K": 195, "widest_gap_cm-1": 7, "branch_groups": [{"branches": 36, "range_cm-1": [0, 172], "kinetic_energy_percent": {"Se": 37, "Sb": 32, "Te": 17, "Ag": 15}}, {"branches": 6, "range_cm-1": [179, 207], "kinetic_energy_percent": {"Se": 77, "Ag": 12, "Sb": 10}}], "zero_point_energy_meV_per_atom": 18.9, "vibrational_free_energy_meV_per_atom": {"50 K": 17, "100 K": 8, "200 K": -24, "298 K": -67, "600 K": -245, "1000 K": -541}, "vibrational_entropy_J_per_K_mol_atoms": {"50 K": 10.3, "100 K": 22.3, "200 K": 37.7, "298 K": 47.3, "600 K": 64.5, "1000 K": 77.2}, "isochoric_heat_capacity_J_per_K_mol_atoms": {"50 K": 13.5, "100 K": 20.4, "200 K": 23.6, "298 K": 24.3, "600 K": 24.8, "1000 K": 24.9}, "isochoric_specific_heat_at_298_K_J_per_g_K": 0.238, "mean_on_site_force_constant_N_per_m": {"Ag": 62, "Sb": 81, "Te": 67, "Se": 78}, "rms_displacement_along_one_axis_at_298_K_Å": null, "rms_displacement_along_one_axis_at_0_K_Å": null, "rms_displacement_by_axis_at_298_K_Å": null}, "structure": {"cell": {"a": 8.225, "c": 20.486}, "sites": [["Ag", "6c", 0, 0, 0.3946], ["Sb", "3a", 0, 0, 0], ["Sb", "9d", 0.5, 0, 0.5], ["Te", "6c", 0, 0, 0.2577], ["Se", "18h", 0.1578, 0.8422, 0.0876]], "relaxed_in": "r²SCAN+rVV10", "starting_structure": "a calculated one from the Alexandria database"}, "ground_state": {"method": "r²SCAN+rVV10", "program": "dft", "energy_above_hull_meV_per_atom": 78, "magnetic_order": "none"}, "notes_on_the_results": {"notes": ["No mode is imaginary at the wavevectors that were calculated. Between them the interpolation dips to 4i cm⁻¹ in a few modes, which is probably its own error. Calculated directly at q = (0, 0, 1/2), where it gave 3i, the lowest mode is 8 cm⁻¹.", "The mode of 6 cm⁻¹ at q = (1/2, 0, 1/2) is within the calculation's noise of zero, and so might be imaginary.", "The zone's boundary is listed only where a wave doubles the cell. The softest mode there has 32% of its kinetic energy on Sb, 31% on Ag, 27% on Te and 10% on Se.", "The displacements are unsettled and may be far off, and the sums at 50 to 200 K are less sure than the rest, since they rest on the longest waves, which the interpolation makes too soft.", "The dispersion's lines are in the reciprocal axes of the conventional cell, and run from Γ up to the wave that doubles the primitive cell. A point with * is interpolated, which is least sure for the lowest branches, and can make a real mode imaginary. Here the interpolation may well make the lowest modes too soft."]}, "run_times": {"this_property": ["r²SCAN+rVV10 single point, 2 runs (14 atoms): 35 s (128 k-points) and 53 s (150 k-points) on 4 vCPUs (Intel Xeon).", "r²SCAN+rVV10 single point, 76 runs: from 15 s (14 atoms, 400 k-points) to 9.6 min (84 atoms, 25 k-points) on 16 vCPUs, summing to 2.4 h.", "phonopy, phonon spectrum and thermal properties from given force constants (14 atoms): 2 s on 4 vCPUs (Intel Xeon).", "phonopy, phonon density of states from given force constants (14 atoms): 1 s on 4 vCPUs (Intel Xeon).", "phonopy, phonon dispersion from given force constants (14 atoms): 1 s on 4 vCPUs (Intel Xeon).", "Together these used 39 vCPU-hours."]}}